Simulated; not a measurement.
{"formula": "V2RhIr", "space_group": "Cmmm", "property": "magnetic ordering temperature, exchange couplings and magnons", "method": {"name": "r²SCAN linear response, with a classical Monte Carlo", "program": "The DFT code and UppASD 6.0.2"}, "notes": ["The spins are turned slightly, with all the electrons free to relax, and the energy is mapped on E = −Σ J e·e over pairs of unit vectors, so a positive J favours parallel spins.", "The Curie–Weiss temperature is much rougher than an ordering temperature, and can have the wrong sign where couplings compete.", "A coupling's neighbours are the number of such pairs that an atom of its first site has, on average.", "An element's sites are numbered as they come in the structure.", "The values leave out spin–orbit coupling."], "caution": "Some of these results are doubtful; see the notes after them.", "structure": {"cell": {"a": 7.101, "b": 7.724, "c": 3.97}, "sites": [["V", "2a", 0, 0, 0], ["V", "2b", 0.5, 0, 0], ["V", "4j", 0, 0.2124, 0.5], ["Rh", "4e", 0.25, 0.25, 0], ["Ir", "4h", 0.2796, 0, 0.5]], "relaxed_in": "r²SCAN", "starting_structure": "a calculated one, made by putting other elements into a structure from the Materials Project or the Crystallography Open Database and relaxing it with the learned potential PET-OMat"}, "values": {"neel_temperature_K": 70, "mean_field_temperature_K": 134, "curie_weiss_temperature_K": -26, "model_keeps_the_order": true, "magnon_bandwidth_meV": 235, "fastest_magnon_speed_km_per_s": 47, "slowest_magnon_speed_km_per_s": 26, "mean_spins_with_what_they_induce_μB": {"V3": 0.5}, "chief_couplings": [{"pair": "V3–V3", "distance_Å": 3.28, "neighbours": 1, "spins": "opposed", "J_meV": 6.1}, {"pair": "V3–V3", "distance_Å": 3.6, "neighbours": 2, "spins": "opposed", "J_meV": -0.6}, {"pair": "V3–V3", "distance_Å": 3.97, "neighbours": 2, "spins": "parallel", "J_meV": 9.9}, {"pair": "V3–V3", "distance_Å": 5.15, "neighbours": 2, "spins": "opposed", "J_meV": -12.7}, {"pair": "V3–V3", "distance_Å": 5.25, "neighbours": 4, "spins": "parallel", "J_meV": 1.2}, {"pair": "V3–V3", "distance_Å": 5.36, "neighbours": 4, "spins": "opposed", "J_meV": 1.8}, {"pair": "V3–V3", "distance_Å": 5.96, "neighbours": 2, "spins": "opposed", "J_meV": -1.8}, {"pair": "V3–V3", "distance_Å": 7.94, "neighbours": 2, "spins": "parallel", "J_meV": -5.7}]}, "ground_state": {"method": "r²SCAN", "program": "dft", "energy_above_hull_meV_per_atom": 21, "magnetic_order": "antiferromagnetic"}, "notes_on_the_results": {"notes": ["The state that began with all its spins parallel has lost its moments, and lies 8.2 meV per spin above this order in r²SCAN, which is far less than parallel spins do in the model. So its spins don't follow the model, and none of these values can be relied on.", "In this calculation it is a metal.", "All of one atom's couplings add up to: V3 +34.5 meV. In such a sum each counts as positive where it favours this order. The model fades them out between 12 and 24 Å, and each sum is of the faded ones, though the chief couplings are given whole. In the model, parallel spins lie 21 meV per spin above this order, with the structure held.", "In the model this order is stable against every small turn, so no spiral, canting or other order lies lower.", "Moments this small change their size as they turn, which the model leaves out, so the temperatures may be wrong by a factor of two or more. Couplings that oppose this order cancel 56% of those that favour it. The Monte Carlo's figure is sensitive to errors in that share.", "The magnons are from linear spin-wave theory without anisotropy. The higher magnons would be broadened by the electrons' spin flips. The model holds these small moments at a fixed size, so its magnons may be far off.", "The response is on a k-mesh of 1,000 points, with a smearing of 0.1 eV.", "A metal's distant couplings converge slowly. In our test on 142 metals of up to 16 atoms, by the force theorem, a k-mesh 1.5 times as fine, with the couplings faded out by 36 Å, changed the mean-field temperature by a median 1%. It changed those stiffnesses and magnon speeds that we would give as values by a median 3%, and one in ten by over 14%, and it reversed the order's stability against small turns in 9 of the metals.", "The remaining notes are on the crystal's structure and ground state.", "DFT often gives a metal weak moments that the real one lacks, so this one's may not be real."]}, "run_times": {"this_property": ["r²SCAN single point (8 atoms, 128 k-points, spin-polarised, light settings): 9 s on 4 vCPUs (AMD EPYC).", "r²SCAN single point with exchange couplings (8 atoms, 1,000 k-points, spin-polarised): 38 min on 16 vCPUs (Intel Xeon).", "UppASD, classical Heisenberg Monte Carlo temperature scan with the model's ground state and spin waves (2 spins and 1,034 couplings per cell, supercells of some thousands of spins): 9.3 min on 2 vCPUs (AMD EPYC).", "Together these used 10 vCPU-hours."]}}